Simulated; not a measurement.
{"formula": "Ti5NbIn4", "space_group": "P4/mmm", "property": "Bader charges", "method": {"name": "r²SCAN, with Bader's analysis of the density", "program": "our DFT code", "known_error": "In our tests on over 100 crystals, our DFT code's and VASP's mean charges of an element differed by 0.01 e in the median, and by about 0.3 e at most, in perchlorates, where our DFT code's match a calculation with all the electrons."}, "notes": ["Sites are numbered by element in the order of the structure's list, and are given only where an element's atoms differ by 0.05 e or more.", "A Bader charge is not an oxidation state: in a salt it's usually smaller, and in an alloy it also counts how the atoms share the space.", "Our own script averages the atoms' charges, and gives any maximum of the density on a bond between two like atoms of a non-metal or metalloid to those atoms.", "Electrons between the atoms, as in an electride, count as an atom's unless the density has a maximum there.", "The remaining notes are on the crystal's structure and ground state.", "r²SCAN can give a metal moments that are too large, or that the real one lacks, and can choose the wrong order."], "caution": "The crystal's structure or ground state is in some doubt; see the notes after the results.", "values": {"mean_charges_e": {"Ti": 0.88, "Nb": -0.61, "In": -0.95}, "charges_of_unlike_sites_e": {"Ti1": 0.92, "Ti2": 0.91, "Ti3": 0.83}, "mean_basin_volumes_Å3": {"Ti": 13.5, "Nb": 22.3, "In": 24.9}}, "structure": {"cell": {"a": 3.473, "c": 15.735}, "sites": [["Ti", "1a", 0, 0, 0], ["Ti", "2g", 0, 0, 0.1978], ["Ti", "2g", 0, 0, 0.408], ["Nb", "1d", 0.5, 0.5, 0.5], ["In", "2h", 0.5, 0.5, 0.0995], ["In", "2h", 0.5, 0.5, 0.3044]], "relaxed_in": "r²SCAN", "starting_structure": "a calculated one from the Alexandria database"}, "ground_state": {"method": "r²SCAN", "program": "our DFT code", "energy_above_hull_meV_per_atom": 72, "magnetic_order": "ferrimagnetic"}, "notes_on_the_results": {"notes": ["The remaining notes are on the crystal's structure and ground state.", "Started from a learned potential's guess instead, DFT relaxes the crystal into another form, with space group P4/mmm and 19.02 Å³ per atom, which is 10 meV per atom lower, and which the energy above the hull doesn't count.", "Against the structure on which the magnetic orders were first compared, the lowest one's relaxation strains the crystal by up to 2.8%."]}, "run_times": {"this_property": ["Our DFT code, r²SCAN single point with Bader charges (10 atoms, 484 k-points, spin-polarised): 27 s on 16 vCPUs (AMD EPYC)."]}}